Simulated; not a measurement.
{"formula": "LaMgBi2", "space_group": "P4/nmm", "property": "relaxed structure and formation energy", "method": {"name": "r²SCAN+rVV10", "program": "dft", "known_error": "On compounds with a large volume per atom in our tests, it missed measured formation enthalpies by 0.06 eV per atom and volumes by 1.7% on average. Its competing phases and elements may have used any of our builds. Put on one zero, their energies agreed within 0.13 meV per atom in nine of ten, but about one magnetic run in fifty ended in another state."}, "notes": ["A learned potential took the relaxation's first steps, and DFT finished it. No distortion of lower symmetry was looked for, except any that an order of spins or orbitals brings, so the crystal may be unstable against one.", "The values with spin–orbit coupling rest on a further run, with no atom moved and the spins started along c. All the others leave it out. In our tests on four compounds of Pb, formation energies lay 0.12 eV per atom below measured enthalpies on average without the coupling, and 0.03 below with it.", "The hull is built from a list of measured and predicted phases of these elements, in the same method. Most of those were relaxed by a learned potential and then loosely by DFT, which in a few left the potential's cell as it was.", "Without spin–orbit coupling, which lowers free atoms of Tl, Pb, Bi and Po, the cohesive energy is too high.", "The states at the Fermi level are averaged over about 0.1 eV.", "A label such as Bi1 counts that element's sites, in the structure's order.", "The formation energy is relative to double hcp La, hcp Mg and rhombohedral Bi.", "Our list of phases has no other structure of this formula, so none was compared.", "r²SCAN+rVV10 can give a metal moments that are too large, or that the real one lacks, and can choose the wrong order."], "caution": "Some of these results are doubtful; see the notes after them.", "structure": {"origin_choice": 2, "cell": {"a": 4.591, "c": 11.305}, "sites": [["La", "2c", 0.25, 0.25, 0.2794], ["Mg", "2a", 0.75, 0.25, 0], ["Bi", "2b", 0.75, 0.25, 0.5], ["Bi", "2c", 0.25, 0.25, 0.8258]], "relaxed_in": "r²SCAN+rVV10", "before_relaxation": {"source": "a calculated one from the Alexandria database", "space_group": "P4/nmm", "origin_choice": 2, "cell": {"a": 4.63, "c": 11.312}, "sites": [["La", "2c", 0.25, 0.25, 0.2755], ["Mg", "2a", 0.75, 0.25, 0], ["Bi", "2b", 0.75, 0.25, 0.5], ["Bi", "2c", 0.25, 0.25, 0.82]]}}, "values": {"formation_energy_eV_per_atom": -0.749, "energy_above_hull_meV_per_atom": 48, "cohesive_energy_eV_per_atom": 3.53, "band_gap_eV": 0.0, "states_at_fermi_level_per_eV_per_atom": 0.36, "unenhanced_sommerfeld_coefficient_mJ_per_K2_per_mol_of_atoms": 0.84, "density_g_per_cm3": 8.1, "volume_Å3_per_atom": 29.78, "magnetic_order": "ferromagnetic", "kind_of_order_is_decided_in_this_method": false, "net_moment_μB_per_formula_unit": 0.44, "formation_energy_with_spin_orbit_eV_per_atom": -0.725, "band_gap_with_spin_orbit_eV": 0.0, "states_at_fermi_level_with_spin_orbit_per_eV_per_atom": 0.39, "dimensions_of_bonding": 3, "is_polar": false, "nearest_neighbours_Å": {"Mg–Bi": 3.02, "Bi–Bi": 3.25, "La–Bi": 3.39}, "neighbours": {"La": "8 Bi (4 at 3.39 and 4 at 3.46 Å) and 4 Mg at 3.90 Å", "Mg": "4 Bi at 3.02 Å, 4 Mg at 3.25 Å and 4 La at 3.90 Å", "Bi1": "4 Bi at 3.25 Å and 4 La at 3.39 Å", "Bi2": "4 Mg at 3.02 Å and 4 La at 3.46 Å"}, "lowest_mixture_of_other_formulas": [{"formula": "La3Mg2Bi6", "space_group": "C2/m", "share_of_atoms": 0.55, "formation_energy_eV_per_atom": -0.827, "structure_is_by_analogy": true}, {"formula": "LaMg3Bi3", "space_group": "R-3", "share_of_atoms": 0.35, "formation_energy_eV_per_atom": -0.604, "structure_is_by_analogy": true}, {"formula": "LaBi", "space_group": "Fm-3m", "share_of_atoms": 0.1, "formation_energy_eV_per_atom": -1.305, "structure_is_from": "the Materials Project"}], "energy_above_that_mixture_meV_per_atom": 48}, "notes_on_the_results": {"notes": ["A rougher run with slight opposed spins ended close enough in energy to parallel spins that those may not be the lowest, so the kind of order isn't decided.", "The relaxed crystal is itself among the listed phases, one from Alexandria."]}, "run_times": {"relaxation_and_ground_state": ["The learned potential PET-MAD, first guess at the structure, which DFT may not use (8 atoms): 16 s on 4 vCPUs (Intel Xeon).", "r²SCAN+rVV10 single point, 6 runs (8 atoms): from 9 s (128 k-points, light settings) to 44 s (128 k-points, spin-polarised, light settings) on 4 vCPUs (AMD EPYC), summing to 1.8 min.", "r²SCAN+rVV10 single point, 5 runs (spin-polarised): from 9 s to 19 s (both of those: 16 atoms, 64 k-points, light settings) on 16 vCPUs (AMD EPYC), summing to 65 s.", "r²SCAN+rVV10 relaxation, 2 runs (8 atoms, 192 k-points): 10 s (4 steps) and 15 s (spin-polarised, 5 steps) on 16 vCPUs (AMD EPYC).", "r²SCAN+rVV10 single point with band energies (8 atoms, 384 k-points, bands at 101 k-points, spin-polarised): 14 s on 16 vCPUs (AMD EPYC).", "r²SCAN+rVV10 single point with density of states (8 atoms, 147 k-points, 1,176-point k-mesh for the density of states, spin-polarised): 13 s on 16 vCPUs (AMD EPYC).", "r²SCAN+rVV10+SOC single point with density of states (8 atoms, 147 k-points, 1,176-point k-mesh for the density of states): 41 s on 16 vCPUs (AMD EPYC).", "Together these used 50 vCPU-minutes."]}}